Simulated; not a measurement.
{"material": "amorphous SiO₂/largely crystalline HfO₂ with an oxide layer of 75% Li and 25% Pr", "family": "dipole layers between amorphous silica and largely crystalline hafnia", "design": {"dopant": "Pr", "codopant": "Li", "share": 75}, "added_cations_1e14_per_cm2": {"Li": 5.44, "Pr": 1.81}, "method": "Learned potentials made this structure. NEP89 quenched the two films, and PET-MAD relaxed them, and then, with every mass set to 25 u, melted the middle of the stack at 5000 K, held it at 3200 K for 4.5 ps, cooled it to 1400 K in 9 ps and then to 100 K, and relaxed it. r²SCAN in our DFT code at 500 eV (PAW, Γ point, dipole correction) then relaxed it for up to 12 steps, towards 0.12 eV/Å. Atoms tagged 0 stayed where the potentials put them, and those tagged 2 moved as one body. The undoped stacks' and crystalline oxides' values were calculated beforehand in our DFT code, with the same PAW files. A threshold shift is the vacuum step of a blank, which is the same stack with a layer of HfO₂, less this stack's. The learned potential is poor for open 4f shells, so it melted La in place of Pr, and only the DFT relaxation tells the two apart. There Pr is trivalent, with its 4f electrons held in the core, so their levels are left out of the gap.", "check_against_measurements": "This method missed its check: for six elements, differences between mean shifts were 0.32 V off, where 0.25 was allowed and predicting no change gives 0.44. That supports a large change's direction, and not its size. The other quantities are unchecked. No measured shift was compared for Li. No measured shift was compared for Pr.", "limits": "There is no silicon channel, gate metal or fixed charge, and the layer was put at the interface by hand. The potentials have no explicit long-range electrostatics. PET-MAD's energies favour large dipoles more than r²SCAN's do, so it probably exaggerates differences between layers. The slab's free faces can set its gap. The melt's height is fixed by an assumed volume for each oxide, which the added thickness mostly repeats.", "note": "This is one small glass. Its step scatters from glass to glass by 0.6 to 1.2 V, depending on the layer, so only the mean of many is a prediction. A state's shares are as our DFT code divides it among the atoms, and another division would give other shares.", "caution": "Some of these results are doubtful; see the notes after them.", "zero_of_the_shifts": "The blank only adds HfO₂ to HfO₂, which should shift nothing, yet its vacuum step lies 0.26 ± 0.05 V from that of the stack with no layer, for an unknown cause. So the zero of these shifts is unsure by about that much, and those from the blank were mostly more negative than the measured ones.", "threshold_shift_of_all_cells_V": {"mean": -0.906, "standard_error": 0.068, "cells": 128, "mean_from_the_stack_with_no_layer": -0.641}, "r2SCAN": {"vacuum_step_hafnia_less_silica_eV": 0.196, "slab_gap_eV": 3.719, "highest_filled_state_shares": {"Si": 0.0, "O": 0.96, "Hf": 0.04, "Li": 0.0, "Pr": 0.0}, "lowest_empty_state_shares": {"Si": 0.06, "O": 0.5, "Hf": 0.35, "Li": 0.08, "Pr": 0.01}, "threshold_shift_V": -1.724, "largest_force_left_eV_per_angstrom": 0.07, "dopants": {"Li": {"effective_coordination_number": 3.12, "oxygen_bond_angstrom": 1.983, "share_of_its_oxygens_on_Si": 0.42, "share_of_its_oxygens_on_Hf": 0.58}, "Pr": {"effective_coordination_number": 5.84, "oxygen_bond_angstrom": 2.429, "share_of_its_oxygens_on_Si": 0.08, "share_of_its_oxygens_on_Hf": 1.0}}, "Si_O_Si_bridges": 43, "oxygens_on_one_Si": 10, "O_O_bonds": 0}, "structure_from_the_learned_potentials": {"cell_angstrom": [10.5, 10.5, 28.0], "elements": "Si O O O O O O O O O Si O Si O O Si Si Si O O O O Si O O O O O Si O O Si O O O Si Si O O O O O O O O Si O Si O O Si Si Si O Si Si Si Si O O Si O O Si O O O Si O O Si O O O Hf Hf Hf O O Hf Hf O O O O Hf O O O Hf O O Hf O O O Hf O O Hf Hf Hf O Hf O O O O Hf O Hf O O O Hf Hf O O O O Hf O Hf O Hf O O O O Hf O O O O O O O Hf O O O O Hf Hf O Li O Li Li Li Pr O O O Pr O Li Li", "tags": "10111111100010110000100100100100111111000100100010111111100011001100011121121111111122221112121212122121122122222111212221212212122211211121122211111111111111", "positions_angstrom": [[5.274, 5.045, 11.365], [1.604, 3.578, 8.608], [8.411, 9.643, 9.858], [10.373, 3.155, 11.038], [6.534, 4.593, 10.494], [5.728, 10.386, 10.711], [5.322, 1.91, 12.248], [4.004, 3.923, 11.437], [6.548, 10.317, 13.23], [5.848, 6.997, 8.97], [1.526, 3.075, 7.075], [8.261, 9.441, 5.343], [9.452, 1.774, 11.027], [1.726, 1.472, 7.009], [9.773, 7.671, 11.604], [2.558, 8.499, 13.144], [8.939, 3.014, 5.99], [4.393, 4.19, 7.017], [9.164, 0.213, 7.466], [5.529, 4.785, 5.958], [4.006, 1.618, 9.974], [5.599, 0.946, 6.172], [9.341, 0.075, 5.849], [2.104, 9.891, 12.482], [7.541, 5.536, 7.528], [2.897, 3.779, 6.411], [5.636, 5.521, 12.86], [0.413, 10.182, 5.587], [8.28, 0.438, 8.787], [1.805, 7.27, 12.301], [4.138, 5.215, 8.249], [7.196, 8.347, 5.976], [9.47, 4.522, 9.062], [7.198, 8.157, 11.809], [3.099, 9.661, 10.092], [1.395, 0.816, 12.499], [2.249, 8.728, 9.056], [4.525, 3.458, 15.384], [1.435, 9.415, 7.827], [3.192, 10.084, 5.939], [8.231, 4.339, 5.286], [0.038, 0.702, 11.589], [5.116, 2.912, 7.712], [6.744, 0.899, 8.502], [8.351, 6.971, 9.734], [7.1, 5.345, 5.968], [7.702, 2.66, 7.013], [7.386, 6.855, 8.472], [3.258, 7.568, 8.566], [7.171, 6.848, 5.288], [0.338, 4.162, 9.708], [4.339, 6.519, 9.136], [3.959, 2.316, 11.45], [9.089, 1.653, 9.462], [4.418, 0.064, 9.738], [8.393, 8.248, 10.771], [6.451, 0.769, 11.952], [1.708, 10.411, 6.571], [7.702, 8.119, 7.505], [9.097, 1.572, 5.198], [10.288, 0.944, 15.167], [0.582, 0.806, 16.61], [4.488, 10.1, 8.168], [6.295, 1.896, 7.31], [1.036, 8.047, 9.85], [2.517, 1.902, 12.074], [5.653, 8.899, 5.993], [4.717, 10.113, 6.559], [10.487, 3.394, 6.5], [0.935, 5.493, 10.616], [0.735, 7.082, 11.078], [4.237, 6.207, 10.714], [4.717, 5.961, 22.802], [7.8, 7.509, 14.347], [0.226, 6.152, 17.282], [6.156, 9.464, 21.275], [10.42, 4.176, 14.136], [6.697, 4.258, 16.976], [8.746, 2.24, 18.416], [7.27, 0.772, 18.626], [1.454, 9.007, 16.448], [7.648, 6.985, 17.02], [1.397, 4.195, 16.927], [6.48, 5.699, 19.21], [2.276, 5.963, 22.751], [0.906, 2.464, 21.27], [9.968, 9.463, 22.802], [5.041, 0.714, 20.984], [1.239, 5.85, 19.092], [5.073, 2.939, 17.175], [6.109, 9.037, 15.708], [10.29, 7.714, 20.987], [6.149, 8.425, 13.59], [5.042, 7.712, 20.988], [9.499, 4.6, 17.903], [10.292, 4.214, 20.986], [10.43, 2.707, 17.495], [2.276, 2.464, 22.743], [5.299, 6.293, 15.464], [8.822, 4.212, 22.379], [6.159, 2.463, 21.28], [7.719, 4.145, 18.734], [9.968, 5.963, 22.802], [5.782, 6.369, 17.452], [3.515, 2.457, 18.288], [5.042, 4.212, 20.988], [2.317, 0.711, 20.788], [10.168, 8.123, 16.947], [0.907, 5.964, 21.276], [2.276, 9.467, 22.748], [3.569, 4.211, 22.376], [7.527, 2.466, 22.758], [7.57, 4.209, 20.795], [5.819, 1.044, 17.117], [2.501, 4.136, 18.694], [8.256, 8.658, 16.112], [7.569, 0.718, 20.795], [10.2, 5.647, 15.371], [7.568, 7.713, 20.794], [4.717, 9.462, 22.799], [3.57, 0.711, 22.374], [1.048, 2.568, 19.107], [6.156, 5.962, 21.278], [4.57, 7.782, 17.976], [3.571, 7.712, 22.377], [7.526, 9.466, 22.748], [5.985, 9.755, 19.086], [2.319, 4.215, 20.789], [9.708, 2.525, 15.36], [8.821, 7.712, 22.378], [9.97, 2.462, 22.799], [10.29, 0.712, 20.984], [2.976, 9.927, 17.392], [8.979, 4.914, 13.036], [4.717, 2.46, 22.802], [6.309, 2.636, 19.126], [4.088, 4.963, 17.737], [4.988, 9.61, 17.322], [7.527, 5.964, 22.75], [1.889, 8.586, 14.619], [7.948, 1.516, 11.714], [2.319, 7.713, 20.793], [0.906, 9.463, 21.274], [8.822, 0.713, 22.378], [9.462, 10.103, 14.94], [2.45, 5.03, 11.906], [8.225, 10.074, 17.469], [7.708, 4.052, 8.926], [9.237, 6.897, 13.358], [8.285, 5.02, 11.17], [3.224, 5.296, 15.265], [4.135, 8.252, 13.262], [2.014, 7.133, 16.887], [0.864, 1.275, 13.964], [7.022, 5.095, 14.627], [1.72, 4.554, 13.589], [2.914, 7.302, 18.852], [2.629, 0.969, 18.86]]}, "structure_after_r2SCAN": {"cell_angstrom": [10.5, 10.5, 28.0], "elements": "Si O O O O O O O O O Si O Si O O Si Si Si O O O O Si O O O O O Si O O Si O O O Si Si O O O O O O O O Si O Si O O Si Si Si O Si Si Si Si O O Si O O Si O O O Si O O Si O O O Hf Hf Hf O O Hf Hf O O O O Hf O O O Hf O O Hf O O O Hf O O Hf Hf Hf O Hf O O O O Hf O Hf O O O Hf Hf O O O O Hf O Hf O Hf O O O O Hf O O O O O O O Hf O O O O Hf Hf O Li O Li Li Li Pr O O O Pr O Li Li", "tags": "10111111100010110000100100100100111111000100100010111111100011001100011121121111111122221112121212122121122122222111212221212212122211211121122211111111111111", "positions_angstrom": [[5.388, 5.101, 11.42], [1.604, 3.578, 8.608], [8.453, 9.627, 9.821], [10.427, 3.07, 11.051], [6.559, 4.582, 10.465], [5.742, 10.315, 10.689], [5.42, 1.785, 12.308], [4.185, 3.915, 11.681], [6.528, 10.085, 13.212], [5.848, 6.997, 8.97], [1.526, 3.075, 7.075], [8.261, 9.441, 5.343], [9.498, 1.678, 11.026], [1.726, 1.472, 7.009], [9.804, 7.636, 11.557], [2.557, 8.42, 13.108], [8.939, 3.014, 5.99], [4.393, 4.19, 7.017], [9.164, 0.213, 7.466], [5.529, 4.785, 5.958], [4.1, 1.659, 10.032], [5.599, 0.946, 6.172], [9.341, 0.075, 5.849], [2.178, 9.849, 12.48], [7.541, 5.536, 7.528], [2.897, 3.779, 6.411], [5.905, 5.794, 12.785], [0.413, 10.182, 5.587], [8.28, 0.438, 8.787], [1.836, 7.216, 12.216], [4.138, 5.215, 8.249], [7.196, 8.347, 5.976], [9.449, 4.455, 9.118], [7.222, 8.101, 11.699], [3.067, 9.729, 10.068], [1.463, 0.767, 12.45], [2.258, 8.74, 9.056], [4.186, 3.01, 15.385], [1.435, 9.415, 7.827], [3.192, 10.084, 5.939], [8.231, 4.339, 5.286], [0.156, 0.621, 11.463], [5.116, 2.912, 7.712], [6.744, 0.899, 8.502], [8.412, 6.949, 9.676], [7.1, 5.345, 5.968], [7.702, 2.66, 7.013], [7.386, 6.855, 8.472], [3.29, 7.584, 8.602], [7.171, 6.848, 5.288], [0.337, 4.107, 9.728], [4.348, 6.505, 9.154], [4.079, 2.302, 11.551], [9.069, 1.653, 9.473], [4.431, 0.086, 9.745], [8.44, 8.221, 10.716], [6.494, 0.599, 11.988], [1.708, 10.411, 6.571], [7.702, 8.119, 7.505], [9.097, 1.572, 5.198], [10.252, 0.754, 15.086], [0.561, 0.604, 16.512], [4.488, 10.1, 8.168], [6.295, 1.896, 7.31], [1.046, 8.01, 9.802], [2.608, 1.871, 12.117], [5.653, 8.899, 5.993], [4.717, 10.113, 6.559], [10.487, 3.394, 6.5], [0.947, 5.449, 10.584], [0.752, 7.036, 11.02], [4.246, 6.142, 10.721], [4.653, 5.688, 22.721], [7.885, 7.376, 14.237], [0.148, 5.869, 17.212], [6.092, 9.191, 21.194], [10.393, 3.93, 13.998], [6.618, 3.958, 16.869], [8.673, 1.968, 18.325], [7.193, 0.505, 18.555], [1.36, 8.754, 16.371], [7.582, 6.642, 16.798], [1.327, 3.96, 16.856], [6.434, 5.445, 19.113], [2.212, 5.69, 22.67], [0.842, 2.19, 21.189], [9.904, 9.189, 22.72], [4.977, 0.44, 20.903], [1.184, 5.606, 18.998], [4.978, 2.633, 17.086], [6.075, 8.744, 15.641], [10.226, 7.44, 20.906], [6.142, 8.131, 13.472], [4.978, 7.438, 20.907], [9.42, 4.346, 17.876], [10.228, 3.94, 20.905], [10.344, 2.472, 17.416], [2.212, 2.19, 22.662], [5.236, 5.984, 15.386], [8.758, 3.938, 22.298], [6.095, 2.189, 21.199], [7.628, 3.856, 18.657], [9.904, 5.689, 22.72], [5.674, 6.081, 17.376], [3.475, 2.195, 18.291], [4.977, 3.938, 20.906], [2.253, 0.437, 20.707], [10.086, 7.842, 16.895], [0.843, 5.69, 21.194], [2.212, 9.193, 22.667], [3.505, 3.937, 22.295], [7.462, 2.192, 22.676], [7.505, 3.935, 20.714], [5.751, 0.75, 17.039], [2.434, 3.858, 18.635], [8.212, 8.439, 16.052], [7.505, 0.445, 20.714], [9.959, 5.274, 15.34], [7.504, 7.439, 20.713], [4.652, 9.188, 22.718], [3.506, 0.438, 22.292], [0.976, 2.308, 19.013], [6.092, 5.688, 21.196], [4.488, 7.508, 17.895], [3.506, 7.438, 22.296], [7.462, 9.193, 22.667], [5.921, 9.467, 18.985], [2.255, 3.941, 20.708], [9.61, 2.301, 15.293], [8.757, 7.439, 22.297], [9.906, 2.188, 22.718], [10.226, 0.439, 20.902], [2.885, 9.627, 17.316], [8.997, 4.753, 12.927], [4.653, 2.187, 22.721], [6.24, 2.353, 19.053], [4.025, 4.695, 17.667], [4.909, 9.331, 17.232], [7.462, 5.69, 22.669], [1.819, 8.459, 14.535], [8.029, 1.332, 11.76], [2.255, 7.439, 20.712], [0.842, 9.19, 21.193], [8.758, 0.439, 22.297], [9.482, 9.873, 14.863], [2.507, 5.067, 11.909], [8.208, 9.832, 17.409], [7.686, 4.021, 8.955], [9.295, 6.773, 13.224], [8.315, 4.975, 11.121], [3.149, 5.001, 15.296], [4.118, 8.146, 13.214], [1.917, 6.844, 16.703], [0.79, 1.228, 13.864], [7.296, 5.127, 14.764], [1.641, 4.534, 13.526], [2.827, 7.055, 18.806], [2.515, 0.712, 18.767]]}, "notes_on_the_results": {"known_limit": "Where our DFT code holds a lanthanide's 4f shell in the core, it uses pslibrary's PAW files with an added f projector. That projector was set by agreement with VASP, so a repeat in VASP isn't wholly independent. "}, "run_times": ["melt and quench of 2 cells with the learned potential PET-MAD, 64 runs (158 atoms): 2,025 to 6,160 s each on 4 vCPUs (AMD EPYC, Intel Xeon).", "r²SCAN relaxation in our DFT code, 128 runs (158 atoms): 114 to 981 s each on 16 vCPUs (AMD EPYC, Intel Xeon).", "HSE06 single point in our DFT code, 4 runs (158 atoms): 711 to 928 s each on 16 vCPUs (Intel Xeon)."]}